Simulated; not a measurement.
{"formula": "Sr3Ga2SbO9", "space_group": "P-3m1", "property": "relaxed structure and formation energy", "method": {"name": "r²SCAN", "program": "dft", "known_error": "On oxides and halides in our tests, it missed measured formation enthalpies by 0.07 eV per atom and volumes by 1% on average. Its competing phases and elements may have used any of our builds. Put on one zero, their energies agreed within 0.13 meV per atom in nine of ten, but about one magnetic run in fifty ended in another state."}, "notes": ["A learned potential took the relaxation's first steps, and DFT finished it. No distortion of lower symmetry was looked for, except any that an order of spins or orbitals brings, so the crystal may be unstable against one.", "The values with spin–orbit coupling rest on a further run, with no atom moved and the spins started along c. All the others leave it out.", "The hull is built from a list of measured and predicted phases of these elements, in the same method. Most of those were relaxed by a learned potential and then loosely by DFT, which in a few left the potential's cell as it was.", "The states at the Fermi level are averaged over about 0.1 eV.", "A label such as Sr1 counts that element's sites, in the structure's order.", "Our list of phases has no other structure of this formula, so none was compared.", "r²SCAN can give a metal moments that are too large, or that the real one lacks, and can choose the wrong order."], "caution": "Some of these results are doubtful; see the notes after them.", "structure": {"cell": {"a": 5.54, "c": 6.849}, "sites": [["Sr", "1a", 0, 0, 0], ["Sr", "2d", "1/3", "2/3", 0.3247], ["Ga", "2d", "1/3", "2/3", 0.8352], ["Sb", "1b", 0, 0, 0.5], ["O", "3e", 0.5, 0, 0], ["O", "6i", 0.1665, 0.8335, 0.6665]], "relaxed_in": "r²SCAN", "before_relaxation": {"source": "a calculated one from the Alexandria database", "space_group": "P-3m1", "cell": {"a": 5.619, "c": 6.923}, "sites": [["Sr", "1a", 0, 0, 0], ["Sr", "2d", "1/3", "2/3", 0.3223], ["Ga", "2d", "1/3", "2/3", 0.8388], ["Sb", "1b", 0, 0, 0.5], ["O", "3e", 0.5, 0, 0], ["O", "6i", 0.1665, 0.8335, 0.6667]]}}, "values": {"formation_energy_eV_per_atom": -2.373, "energy_above_hull_meV_per_atom": 59, "cohesive_energy_eV_per_atom": 4.98, "band_gap_eV": 0.0, "states_at_fermi_level_per_eV_per_atom": 0.22, "unenhanced_sommerfeld_coefficient_mJ_per_K2_per_mol_of_atoms": 0.52, "density_g_per_cm3": 6.09, "volume_Å3_per_atom": 12.14, "magnetic_order": "antiferromagnetic", "kind_of_order_is_decided_in_this_method": false, "net_moment_μB_per_formula_unit": 0.0, "formation_energy_with_spin_orbit_eV_per_atom": -2.37, "band_gap_with_spin_orbit_eV": 0.0, "states_at_fermi_level_with_spin_orbit_per_eV_per_atom": 0.22, "dimensions_of_bonding": 3, "is_polar": false, "nearest_neighbours_Å": {"Ga–O": 1.96, "Sb–O": 1.96, "Sr–O": 2.74}, "neighbours": {"Sr1": "12 O (6 at 2.77 and 6 at 2.79 Å) [SrO₁₂ cuboctahedron]", "Sr2": "12 O (3 at 2.74, 6 at 2.77 and 3 at 2.84 Å) [SrO₁₂ cuboctahedron]", "Ga": "6 O (3 at 1.96 and 3 at 1.97 Å) [GaO₆ octahedron]", "Sb": "6 O at 1.96 Å [SbO₆ octahedron]", "O1": "2 Ga at 1.96 Å (180° apart) and 4 Sr (2 at 2.74 and 2 at 2.77 Å)", "O2": "1 Sb at 1.96 Å, 1 Ga at 1.97 Å (Sb–O–Ga 180°) and 4 Sr (2 at 2.77, 1 at 2.79 and 1 at 2.84 Å)"}, "shortest_distances_of_other_pairs_Å": {"Sr–Ga": 3.35, "Sr–Sb": 3.42, "Sr–Sr": 3.9, "Ga–Ga": 3.91, "Ga–Sb": 3.94}, "lowest_mixture_of_other_formulas": [{"formula": "Sr2GaSbO6", "space_group": "I4/m", "share_of_atoms": 0.667, "formation_energy_eV_per_atom": -2.471, "structure_is_from": "the Materials Project"}, {"formula": "Sr3Ga4O9", "space_group": "P-1", "share_of_atoms": 0.267, "formation_energy_eV_per_atom": -2.548, "structure_is_from": "the Materials Project"}, {"formula": "SrO2", "space_group": "C2/c", "share_of_atoms": 0.05, "formation_energy_eV_per_atom": -2.097, "structure_is_from": "OQMD"}, {"formula": "O2", "space_group": "C2/m", "share_of_atoms": 0.017, "formation_energy_eV_per_atom": -0.028, "structure_is_from": "the Materials Project"}], "energy_above_that_mixture_meV_per_atom": 59}, "notes_on_the_results": {"notes": ["Through its 12 O, Sr1 shares faces with 6 Sr, 6 Ga and 2 Sb, and corners with 12 Sr. Through its 12 O, Sr2 shares faces with 6 Sr, 5 Ga and 3 Sb, and corners with 12 Sr. Through its 6 O, Ga shares faces with 8 Sr, and corners with 3 Ga (Ga–O–Ga 180°) and 3 Sb. Through its 6 O, Sb shares faces with 8 Sr, and corners with 6 Ga.", "The formation energy is relative to fcc Sr (ferromagnetic in r²SCAN, unlike the real metal; the moments lower that metal by about 8 meV per Sr atom), α-Ga, rhombohedral Sb and O₂ molecules.", "The SrO₂ in the mixture lies 9 meV per atom below a measured form, which is in space group I4/mmm (COD 1010114).", "The magnetic order is undecided, since the lowest states are too close to rank with confidence.", "Its Fermi level lies about 0.2 eV below a gap of about 2.4 eV, with 2 holes between them for every 30 atoms. The crystal's carriers and moments are those of holes in its anions' p bands. A functional without exact exchange spreads such holes too far, and so can a hybrid on the same symmetric structure. A real crystal would probably trap them, on single anions or in bonds between two, and not be a magnetic metal."]}, "run_times": {"relaxation_and_ground_state": ["The learned potential PET-MAD, first guess at the structure, which DFT may not use (15 atoms): 11 s on 4 vCPUs (AMD EPYC).", "r²SCAN single point, 4 runs (15 atoms): from 10 s (135 k-points, light settings) to 15 s (144 k-points, spin-polarised, light settings) on 4 vCPUs (AMD EPYC), summing to 51 s.", "r²SCAN single point, 8 runs (spin-polarised): from 8 s (15 atoms, 135 k-points, light settings) to 21 s (30 atoms, 72 k-points, light settings) on 16 vCPUs (AMD EPYC), summing to 2.0 min.", "r²SCAN relaxation (15 atoms, 288 k-points, spin-polarised, 5 steps): 13 s on 16 vCPUs (AMD EPYC).", "r²SCAN single point with band energies (30 atoms, 243 k-points, bands at 69 k-points, spin-polarised): 46 s on 16 vCPUs (AMD EPYC).", "r²SCAN single point with density of states (30 atoms, 81 k-points, 648-point k-mesh for the density of states, spin-polarised): 34 s on 16 vCPUs (AMD EPYC).", "r²SCAN+SOC single point with density of states (30 atoms, 81 k-points, 648-point k-mesh for the density of states): 92 s on 16 vCPUs (AMD EPYC).", "Together these used 85 vCPU-minutes."]}}